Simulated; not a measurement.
{"formula": "Zr3O", "space_group": "P6_322", "property": "Bader charges", "method": {"name": "r²SCAN, with Bader's analysis of the density", "program": "our DFT code", "known_error": "In our tests on over 100 crystals, our DFT code's and VASP's mean charges of an element differed by 0.01 e in the median, and by about 0.3 e at most, in perchlorates, where our DFT code's match a calculation with all the electrons."}, "notes": ["A Bader charge is not an oxidation state: in a salt it's usually smaller, and in an alloy it also counts how the atoms share the space.", "Our own script averages the atoms' charges, and gives any maximum of the density on a bond between two like atoms of a non-metal or metalloid to those atoms.", "Electrons between the atoms, as in an electride, count as an atom's unless the density has a maximum there.", "The remaining notes are on the crystal's structure and ground state.", "A real form can lie above another if it is made at high pressure or temperature. DFT can also misrank two forms, as r²SCAN puts rutile above anatase, and hcp Co above bcc."], "values": {"mean_charges_e": {"Zr": 0.5, "O": -1.5}, "mean_basin_volumes_Å3": {"Zr": 20.5, "O": 10.3}}, "structure": {"cell": {"a": 5.651, "c": 5.197}, "sites": [["Zr", "6g", 0.3399, 0, 0], ["O", "2c", "1/3", "2/3", 0.25]], "relaxed_in": "r²SCAN", "starting_structure": "a calculated one from the Materials Project"}, "ground_state": {"method": "r²SCAN", "program": "our DFT code", "energy_above_hull_meV_per_atom": 7, "magnetic_order": "none"}, "notes_on_the_results": {"notes": ["The remaining notes are on the crystal's structure and ground state.", "The crystal lies 7 meV per atom above another structure of this formula, a measured one (COD 1535864) in space group R-3c."]}, "run_times": {"this_property": ["Our DFT code, r²SCAN single point with Bader charges (8 atoms, 810 k-points): 34 s on 4 vCPUs (AMD EPYC)."]}}